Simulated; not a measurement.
{"formula": "Y3Zn3Si", "space_group": "Imm2", "property": "magnetic moments under pressure", "method": {"name": "r²SCAN, from cells of slightly less and more volume with the shape and atoms relaxed, at 0 K", "program": "dft", "known_error": "In our tests of r²SCAN on three strongly magnetic metals, the net moment's fall with pressure was within 12% of the measured one in two of them, but three times too small in YFe₂, and in 29 crystals whose d ln m/d ln V was 1 or more, another meta-GGA found no magnetic order in half, and typically differed by a factor of two in the rest."}, "notes": ["The remaining notes are on the crystal's structure and ground state.", "r²SCAN can give a metal moments that are too large, or that the real one lacks, and can choose the wrong order."], "caution": "The crystal's structure or ground state is in some doubt; see the notes after the results.", "values": {"log_moment_slope_with_log_volume": -1.01, "hydrostatic_bulk_modulus_GPa": 71.2}, "structure": {"cell": {"a": 4.022, "b": 4.093, "c": 18.699}, "sites": [["Y", "2a", 0, 0, 0], ["Y", "2a", 0, 0, 0.3744], ["Y", "2b", 0, 0.5, 0.1789], ["Zn", "2a", 0, 0, 0.5463], ["Zn", "2a", 0, 0, 0.8248], ["Zn", "2b", 0, 0.5, 0.7486], ["Si", "2b", 0, 0.5, 0.6203]], "relaxed_in": "r²SCAN", "starting_structure": "a calculated one from the Alexandria database"}, "ground_state": {"method": "r²SCAN", "program": "dft", "energy_above_hull_meV_per_atom": 64, "magnetic_order": "ferromagnetic", "kind_of_order_is_decided_in_this_method": false}, "notes_on_the_results": {"notes": ["With 2% less and more volume (steps of 0.02 in ln V), and the shape and atoms relaxed, in the same magnetic order, the pressure changes by +1.48 and −1.37 GPa, which is a bulk modulus of 71.2 GPa. Each 1% of volume changes a by 0.49%, b by 0.21% and c by 0.29%.", "The integral of the spin density's size, which is 0.16 μB per atom, changes by +2.05% when squeezed and by −1.99% when stretched, so d ln m/d ln V is −1.01. The net moment changes by +0.038 and −0.035 μB per formula unit.", "The remaining notes are on the crystal's structure and ground state.", "The magnetic order is undecided, since a rougher run with opposed spins, which are slight within the atomic spheres, ended near or below parallel spins and wasn't followed up."]}, "run_times": {"this_property": ["r²SCAN relaxation in a fixed cell, 8 runs (7 atoms, 576 k-points, spin-polarised): from 21 s (1 step) to 87 s (3 steps) on 16 vCPUs, summing to 5.9 min."]}}